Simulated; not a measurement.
{"formula": "CaLaCo4B4", "space_group": "P4/mmm", "property": "orbital make-up of the electronic states", "method": {"name": "r²SCAN, with Löwdin's projections of the states", "program": "our DFT code", "known_error": "In our tests on 61 crystals, our DFT code and VASP agreed within 0.05 eV on a centre and 1 point on a share nine times in ten, but another choice of orbitals often changes a share by 10 to 60% of itself, and typically moves a centre by 0.1 eV, or by 0.3 for an early metal's d and 0.7 for a metal's p."}, "notes": ["Our DFT code projects the states on free atoms' orbitals, made orthogonal by Löwdin's method, and our own script averages over energy, so counts and shares are approximate.", "A shell's centre is the mean energy of the middle 80% of its filled states, over all its element's atoms, and its marks are the means around their 10% and 90% points. Its count includes its share of the bonds, so a formally empty shell has one too.", "Energies are from the Fermi level, and states are counted down to −12 eV, or −17 for La 5d and B 2p. A shell may have gaps between its marks, so its centre is a mean and needn't be a level. Weight in a distant band can pull a mark far out, and the centre too.", "Densities of states are of both spins, and are converged to about 5%, except beside narrow peaks and in dips. Those at the Fermi level are averaged over about 0.1 eV, so beside a steep edge they take in its tail.", "The rest of the states lies in shells that aren't named, such as most elements' outer s, or in no orbital, as between the atoms. Most metals' empty p shells aren't projected on, so their neighbours' counts and shares take in part of that weight.", "The empty d shell of Ca is projected on for the shares, and not for the counts.", "The d shells of Ca and La are wide enough to take in part of the neighbours' states, so their weight in the filled states and at the Fermi level can be too high.", "The f shell of La is empty in the free atom, so its count is mixed in from other states, and its weight in the filled states and at the Fermi level depends much on the projection.", "The remaining notes are on the crystal's structure and ground state.", "r²SCAN puts the magnetic metals Cr, Fe and Co too low in energy beside many of their compounds, so one that has been made can seem unstable, most of all where that element is among its competing phases."], "values": {"filled_shells": {"La 5d": {"electrons_per_atom": 2.1, "centre_eV": -2.98, "lower_mark_eV": -7.9, "upper_mark_eV": -0.5}, "La 4f": {"electrons_per_atom": 0.2, "centre_eV": -2.16, "lower_mark_eV": -5.7, "upper_mark_eV": -0.3}, "Co 3d": {"electrons_per_atom": 7.9, "centre_eV": -2.38, "lower_mark_eV": -4.6, "upper_mark_eV": -0.9}, "B 2p": {"electrons_per_atom": 2.6, "centre_eV": -3.39, "lower_mark_eV": -5.7, "upper_mark_eV": -1.5}}, "states_at_the_fermi_level_per_eV_per_atom": 0.35, "mean_states_per_eV_per_atom_in_ranges_from_the_fermi_level": {"−1.5 to 0 eV": 0.77, "−0.3 to 0 eV": 0.34, "0 to 0.3 eV": 0.39, "0 to 1.5 eV": 0.53}, "shares_at_the_fermi_level_percent": {"Co 3d": 49, "B 2p": 20, "La 5d": 14, "Ca 3d": 6, "La 4f": 3, "the rest": 8}, "states_at_the_fermi_level_per_eV_per_atom_of_its_element": {"Ca 3d": 0.23, "La 5d": 0.47, "La 4f": 0.11, "Co 3d": 0.42, "B 2p": 0.18}}, "structure": {"cell": {"a": 3.567, "c": 10.045}, "sites": [["Ca", "1a", 0, 0, 0], ["La", "1d", 0.5, 0.5, 0.5], ["Co", "4i", 0, 0.5, 0.2436], ["B", "2g", 0, 0, 0.3266], ["B", "2h", 0.5, 0.5, 0.1644]], "relaxed_in": "r²SCAN", "starting_structure": "a guess, made by putting other elements into another crystal's structure, and relaxing or resizing it with learned potentials"}, "ground_state": {"method": "r²SCAN", "program": "our DFT code", "energy_above_hull_meV_per_atom": 3, "magnetic_order": "none"}, "notes_on_the_results": {"notes": ["Within 1.5 eV of the Fermi level the density of states, per eV and atom and averaged over about 0.1 eV, is highest (1.53) at the lower end of that range. Within 1.5 eV of the Fermi level it is lowest (0.31) at +0.40 eV."]}, "run_times": {"this_property": ["Our DFT code, r²SCAN single point with density of states, 2 runs (10 atoms, 400 k-points, 2,268-point k-mesh for the density of states): 15 to 18 s each on 16 vCPUs (AMD EPYC).", "Of these, the runs added for the analysis of the shells (methods run: r²SCAN) used 4.8 vCPU-minutes.", "Of these, the runs added for the analysis of the Fermi level (methods run: r²SCAN) used 4.0 vCPU-minutes.", "A calculation may also rest on runs that weren't added for it."]}}